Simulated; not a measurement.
{"formula": "Bi3PS3", "space_group": "P2_1/m", "property": "surface energy and band edges", "of": {"face": "(1 0 -1)", "termination": "S, with S at 0.42 Å and Bi at 1.41 Å beneath it as cut"}, "method": {"name": "r²SCAN+rVV10 on a slab, with HSE06 for the band edges that are marked so", "program": "dft", "known_error": "In our tests on ten faces, ionisation energies were on average 0.4 eV off in HSE06 and 0.8 in r²SCAN, and up to 1.1 and 1.7 too low (MgO), and seven faces' affinities 0.3 and 0.4 eV off on average, and up to 0.9 and 1.2; the surface energy is untested."}, "notes": ["The band edges are the crystal's own, and leave out the face's states in the gap.", "Layers, chains or molecules can stay where the learned potential left them, with forces under the limit, so the outer atoms' moves are unsure.", "The cut breaks 7.6 Bi–S (2.99 Å) bonds per nm², besides 3.8 Bi–S (3.32 Å) contacts, for the two new faces together.", "The slab is bare and stoichiometric. A learned potential (PET-OMat) chose its cut and starting positions, from which r²SCAN+rVV10 relaxed it, with its middle held. A reconstruction may have been missed.", "The remaining notes are on the crystal's structure and ground state.", "Without spin–orbit coupling, the gap in r²SCAN+rVV10 of a compound of Pb, Bi or Po can be far wider than the real one, as it is in PbTe and Bi₂Te₃.", "With spin–orbit coupling a gap in r²SCAN+rVV10 is usually too narrow, so it needn't be nearer the real one than the gap without."], "caution": "Some of these results are doubtful; see the notes after them.", "structure": {"cell": {"a": 8.073, "b": 4.076, "c": 11.437, "beta": 99.78}, "sites": [["Bi", "2e", 0.0944, 0.25, 0.3549], ["Bi", "2e", 0.2275, 0.25, 0.8982], ["Bi", "2e", 0.5968, 0.25, 0.3552], ["P", "2e", 0.1687, 0.25, 0.6498], ["S", "2e", 0.0255, 0.25, 0.1279], ["S", "2e", 0.5409, 0.25, 0.124], ["S", "2e", 0.6688, 0.25, 0.6258]], "relaxed_in": "r²SCAN+rVV10", "starting_structure": "a calculated one from the Alexandria database", "slab": {"atoms": 42, "thickness_A": 21.3, "surface_cell": {"a": 4.08, "b": 12.83, "gamma": 90.0}}}, "values": {"surface_energy_J_per_m2": 0.34, "ionisation_energy_eV": 5.57, "electron_affinity_eV": 4.91, "ionisation_energy_hse06_eV": 5.69, "electron_affinity_hse06_eV": 4.87, "gap_at_face_eV": 0.5, "empty_surface_states_below_conduction_bottom_eV": 0.16, "tensile_surface_stress_averaged_over_directions_N_per_m": 0.4, "outer_atoms_move_out_from_slab_middle_A": {"S": -0.03}}, "ground_state": {"method": "r²SCAN+rVV10", "program": "dft", "energy_above_hull_meV_per_atom": 71, "magnetic_order": "none"}, "notes_on_the_results": {"notes": ["The values leave out spin–orbit coupling, which takes the crystal's gap from 0.66 to 0.00 eV, and can move both band edges. If it inverts the bands, the real face may have states that cross the gap.", "The remaining notes are on the crystal's structure and ground state.", "The crystal's relaxation moved far from the starting structure."]}, "run_times": {"this_property": ["The learned potential PET-OMat, first guess at the structure, which DFT may not use (14 atoms): 12 s on 4 vCPUs (AMD EPYC).", "The learned potential PET-OMat, screening and relaxations of candidate slabs, 3 runs (at most 128 atoms): from 47 s (1 face) to 3.5 min (16 faces) on 16 vCPUs (AMD EPYC), summing to 5.3 min.", "r²SCAN+rVV10 relaxation in a fixed cell, 8 runs (cell with vacuum): from 21 s (14 atoms, 18 k-points, 6 steps) to 77 s (42 atoms, 12 k-points, 9 steps) on 16 vCPUs (Intel Xeon), summing to 5.0 min.", "r²SCAN+rVV10 single point, 4 runs (14 atoms, cell with vacuum): from 14 s (8 k-points) to 25 s (28 k-points) on 4 vCPUs (Intel Xeon), summing to 79 s.", "r²SCAN+rVV10 single point, 11 runs: from 7 s (14 atoms, 84 k-points) to 57 s (42 atoms, 21 k-points, cell with vacuum) on 16 vCPUs (Intel Xeon), summing to 4.0 min.", "r²SCAN+rVV10 single point with band energies, 4 runs (cell with vacuum): from 45 s (28 atoms, 28 k-points, bands at 26 k-points) to 77 s (42 atoms, 21 k-points, bands at 21 k-points) on 16 vCPUs (Intel Xeon), summing to 3.7 min.", "r²SCAN+rVV10 single point with band energies, 2 runs (14 atoms, 48 k-points, bands at 1 k-point): 53 s each on 4 vCPUs (Intel Xeon).", "HSE06 single point with band energies (14 atoms, 48 k-points, bands at 5 k-points): 52 s on 16 vCPUs (Intel Xeon).", "HSE06 single point, 4 runs (8 k-points, cell with vacuum): from 21 s (14 atoms) to 2.2 min (28 atoms) on 16 vCPUs (Intel Xeon), summing to 4.8 min.", "Together these used 6.5 vCPU-hours.", "These runs were for 4 cuts of its faces together."]}}